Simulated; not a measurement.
{"formula": "LaCu4As2", "space_group": "P4_2/mnm", "property": "relaxed structure and formation energy", "method": {"name": "r²SCAN", "program": "dft", "known_error": "On compounds other than oxides and halides in our tests, it missed measured formation enthalpies by 0.06 eV per atom and volumes by 1.6% on average. Its competing phases and elements may have used any of our builds. Put on one zero, their energies agreed within 0.13 meV per atom in nine of ten, but about one magnetic run in fifty ended in another state."}, "notes": ["A learned potential took the relaxation's first steps, and DFT finished it. No distortion of lower symmetry was looked for, except any that an order of spins or orbitals brings, so the crystal may be unstable against one.", "The hull is built from a list of measured and predicted phases of these elements, in the same method. Most of those were relaxed by a learned potential and then loosely by DFT, which in a few left the potential's cell as it was.", "In our tests the cohesive energies of 22 transition metals missed by 0.4 eV per atom on average, and a compound carries its elements' errors in proportion.", "The states at the Fermi level are averaged over about 0.1 eV.", "The formation energy is relative to double hcp La, fcc Cu and black As (not its usual form).", "Our list of phases has no other structure of this formula, so none was compared."], "values": {"formation_energy_eV_per_atom": -0.488, "energy_above_hull_meV_per_atom": 85, "cohesive_energy_eV_per_atom": 4.09, "band_gap_eV": 0.0, "states_at_fermi_level_per_eV_per_atom": 0.27, "unenhanced_sommerfeld_coefficient_mJ_per_K2_per_mol_of_atoms": 0.64, "density_g_per_cm3": 7.86, "volume_Å3_per_atom": 16.39, "magnetic_order": "none", "dimensions_of_bonding": 3, "is_polar": false, "nearest_neighbours_Å": {"Cu–As": 2.48, "La–As": 3.04}, "neighbours": {"La": "6 As (2 at 3.04 and 4 at 3.06 Å), 12 Cu (4 at 3.37 and 8 at 3.38 Å) and 2 La at 3.99 Å [LaAs₆ octahedron, angles 81 to 99°]", "Cu": "3 As (1 at 2.48 and 2 at 2.56 Å), 6 Cu (1 at 2.60, 4 at 2.71 and 1 at 2.87 Å) and 3 La (1 at 3.37 and 2 at 3.38 Å)", "As": "6 Cu (2 at 2.48 and 4 at 2.56 Å) and 3 La (1 at 3.04 and 2 at 3.06 Å)"}, "lowest_mixture_of_other_formulas": [{"formula": "LaCu2As2", "space_group": "Pnma", "share_of_atoms": 0.714, "formation_energy_eV_per_atom": -0.802, "structure_is_by_analogy": true}, {"formula": "Cu", "share_of_atoms": 0.286}], "energy_above_that_mixture_meV_per_atom": 85}, "structure": {"cell": {"a": 7.58, "c": 3.993}, "sites": [["La", "2a", 0, 0, 0], ["Cu", "8i", 0.1505, 0.5821, 0], ["As", "4f", 0.2832, 0.2832, 0]], "relaxed_in": "r²SCAN", "before_relaxation": {"source": "a calculated one from the Alexandria database", "space_group": "P4_2/mnm", "cell": {"a": 7.619, "c": 4.019}, "sites": [["La", "2a", 0, 0, 0], ["Cu", "8i", 0.1524, 0.5837, 0], ["As", "4f", 0.2842, 0.2842, 0]]}}, "notes_on_the_results": {"notes": ["Through its 6 As, La shares edges with 2 La and 12 Cu, and corners with 8 La (La–As–La 139°) and 12 Cu. Through its 3 As, Cu shares edges with 3 La and 1 Cu, and corners with 3 La and 13 Cu (Cu–As–Cu 65 to 147°).", "No lower state came from starting with parallel spins.", "Its electrons could fill whole bands, but these overlap the next by at least 1.51 eV."]}, "run_times": {"relaxation_and_ground_state": ["The learned potential PET-MAD, first guess at the structure, which DFT may not use (14 atoms): 15 s on 4 vCPUs (AMD EPYC).", "r²SCAN single point, 5 runs (14 atoms): from 6 s (160 k-points, light settings) to 13 s (400 k-points) on 4 vCPUs (AMD EPYC), summing to 48 s.", "r²SCAN relaxation (14 atoms, 160 k-points, 5 steps): 6 s on 16 vCPUs (AMD EPYC).", "r²SCAN single point with band energies (14 atoms, 192 k-points, bands at 118 k-points): 9 s on 16 vCPUs (AMD EPYC).", "Together these used 8.2 vCPU-minutes."]}}